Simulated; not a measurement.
{"formula": "CaTe2O5", "space_group": "P2_1/c", "property": "orbital make-up of the electronic states", "method": {"name": "r²SCAN, with Löwdin's projections of the states", "program": "our DFT code", "known_error": "In our tests on 61 crystals, our DFT code and VASP agreed within 0.05 eV on a centre and 1 point on a share nine times in ten, but another choice of orbitals often changes a share by 10 to 60% of itself, and typically moves a centre by 0.1 eV, or by 0.3 for an early metal's d and 0.7 for a metal's p."}, "notes": ["Our DFT code projects the states on free atoms' orbitals, made orthogonal by Löwdin's method, and our own script averages over energy, so counts and shares are approximate.", "A shell's centre is the mean energy of the middle 80% of its filled states, over all its element's atoms, and its marks are the means around their 10% and 90% points. Its count includes its share of the bonds, so a formally empty shell has one too.", "What a shell has below the lowest energy that is counted, as in the 2s bands of N, O and F, is left out, so its count can be short.", "Energies are from the valence-band top, and states are counted down to −12 eV, or −17 for Te 5s. A shell may have gaps between its marks, so its centre is a mean and needn't be a level. Weight in a distant band can pull a mark far out, and the centre too.", "The shares of the highest filled and the lowest empty state are means over any states that are degenerate with them. Those within 0.3 eV can differ, since a flatter band nearby can outweigh that state.", "The rest of the states lies in shells that aren't named, such as most elements' outer s, or in no orbital, as between the atoms. Most metals' empty p shells aren't projected on, so their neighbours' counts and shares take in part of that weight.", "The empty d shell of Ca is projected on for the shares, and not for the counts.", "The d shell of Ca is wide enough to take in part of the neighbours' states, so its weight in the filled states can be too high.", "These states are calculated without spin–orbit coupling, which would split Te 5p.", "The remaining notes are on the crystal's structure and ground state.", "The gap in r²SCAN is typically 20 to 30% too narrow, by our tests."], "values": {"filled_shells": {"Te 5s": {"electrons_per_atom": 1.3, "centre_eV": -7.9, "lower_mark_eV": -10.4, "upper_mark_eV": -0.7}, "Te 5p": {"electrons_per_atom": 1.9, "centre_eV": -3.85, "lower_mark_eV": -6.0, "upper_mark_eV": -0.9}, "O 2p": {"electrons_per_atom": 5.1, "centre_eV": -2.2, "lower_mark_eV": -5.5, "upper_mark_eV": -0.6}}, "shares_within_0.3_eV_of_the_valence_band_top_percent": {"O 2p": 73, "Te 5p": 13, "Te 5s": 11, "Ca 3d": 1, "the rest": 3}, "shares_within_0.3_eV_of_the_conduction_band_bottom_percent": {"Te 5p": 56, "O 2p": 20, "Te 5s": 4, "Ca 3d": 2, "the rest": 19}, "shares_of_the_highest_filled_state_percent": {"O 2p": 72, "Te 5p": 14, "Te 5s": 11, "Ca 3d": 1, "the rest": 3}, "shares_of_the_lowest_empty_state_percent": {"Te 5p": 54, "O 2p": 19, "Te 5s": 4, "Ca 3d": 3, "the rest": 20}}, "structure": {"cell": {"a": 9.469, "b": 5.735, "c": 11.093, "beta": 114.76}, "sites": [["Ca", "4e", 0.0221, 0.2012, 0.1396], ["Te", "4e", 0.2612, 0.6809, 0.2215], ["Te", "4e", 0.3492, 0.143, 0.4901], ["O", "4e", 0.1171, 0.6428, 0.5866], ["O", "4e", 0.1391, 0.511, 0.2855], ["O", "4e", 0.2043, 0.522, 0.8453], ["O", "4e", 0.2253, 0.0883, 0.5977], ["O", "4e", 0.4779, 0.6066, 0.0909]], "relaxed_in": "r²SCAN", "starting_structure": "a measured one from the Crystallography Open Database"}, "ground_state": {"method": "r²SCAN", "program": "our DFT code", "energy_above_hull_meV_per_atom": 0, "magnetic_order": "none"}, "run_times": {"this_property": ["Our DFT code, r²SCAN single point with density of states, 2 runs (32 atoms, 45 k-points, 420-point k-mesh for the density of states): 61 to 78 s each on 16 vCPUs (AMD EPYC).", "Of these, the runs added for the analysis of the shells (methods run: r²SCAN) used 21 vCPU-minutes.", "Of these, the runs added for the analysis of the band edges (methods run: r²SCAN) used 16 vCPU-minutes.", "A calculation may also rest on runs that weren't added for it."]}}